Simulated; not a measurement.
{"formula": "Ba2Sn2Sb3", "space_group": "C2/m", "property": "relaxed structure and formation energy", "method": {"name": "r²SCAN+rVV10", "program": "dft"}, "notes": ["DFT took every step of the relaxation. No distortion of lower symmetry was looked for, except any that an order of spins or orbitals brings, so the crystal may be unstable against one.", "The values with spin–orbit coupling rest on a further run, with no atom moved. All the others leave it out.", "The hull is built from a list of measured and predicted phases of these elements, in the same method. Most of those were relaxed by a learned potential and then loosely by DFT, which in a few left the potential's cell as it was.", "The states at the Fermi level are averaged over about 0.1 eV.", "A label such as Ba1 counts that element's sites, in the structure's order.", "The formation energy is relative to bcc Ba, grey Sn and rhombohedral Sb."], "caution": "Some of these results are doubtful; see the notes after them.", "structure": {"cell": {"a": 16.703, "b": 5.176, "c": 13.815, "beta": 123.52}, "sites": [["Ba", "4i", 0.0893, 0, 0.3516], ["Ba", "4i", 0.1461, 0, 0.0562], ["Sn", "4i", 0.259, 0, 0.6879], ["Sn", "4i", 0.4168, 0, 0.2953], ["Sb", "4i", 0.1744, 0, 0.8254], ["Sb", "4i", 0.3292, 0, 0.4279], ["Sb", "4i", 0.4672, 0, 0.8708]], "relaxed_in": "r²SCAN+rVV10", "before_relaxation": {"source": "a calculated one from the Alexandria database", "space_group": "C2/m", "cell": {"a": 16.904, "b": 5.242, "c": 13.934, "beta": 123.48}, "sites": [["Ba", "4i", 0.0901, 0, 0.3483], ["Ba", "4i", 0.1484, 0, 0.0582], ["Sn", "4i", 0.2572, 0, 0.6865], ["Sn", "4i", 0.4192, 0, 0.2983], ["Sb", "4i", 0.1723, 0, 0.8242], ["Sb", "4i", 0.3333, 0, 0.4333], ["Sb", "4i", 0.4689, 0, 0.8741]]}}, "values": {"formation_energy_eV_per_atom": -0.7, "energy_above_hull_meV_per_atom": 55, "cohesive_energy_eV_per_atom": 3.52, "band_gap_eV": 0.0, "states_at_fermi_level_per_eV_per_atom": 0.21, "unenhanced_sommerfeld_coefficient_mJ_per_K2_per_mol_of_atoms": 0.49, "density_g_per_cm3": 5.85, "volume_Å3_per_atom": 35.56, "magnetic_order": "none", "formation_energy_with_spin_orbit_eV_per_atom": -0.701, "band_gap_with_spin_orbit_eV": 0.0, "states_at_fermi_level_with_spin_orbit_per_eV_per_atom": 0.21, "dimensions_of_bonding": 3, "is_polar": false, "nearest_neighbours_Å": {"Sn–Sb": 2.91, "Ba–Sb": 3.47}, "neighbours": {"Ba1": "6 Sb at 3.54 to 3.72 Å and 5 Sn (2 at 3.62, 2 at 3.87 and 1 at 3.88 Å)", "Ba2": "7 Sb at 3.47 to 3.71 Å and 3 Sn (1 at 3.85 and 2 at 3.94 Å) [1 more Sb at 4.29 Å]", "Sn1": "4 Sb (1 at 2.93, 1 at 2.96 and 2 at 2.97 Å) and 5 Ba (2 at 3.87, 1 at 3.88 and 2 at 3.94 Å)", "Sn2": "3 Sb (1 at 2.91 and 2 at 3.00 Å) and 3 Ba (2 at 3.62 and 1 at 3.85 Å) [2 more Sb at 3.73 to 3.83 Å]", "Sb1": "3 Sn (1 at 2.93 and 2 at 3.00 Å) and 4 Ba (1 at 3.47, 2 at 3.60 and 1 at 3.67 Å)", "Sb2": "3 Sn (1 at 2.91 and 2 at 2.97 Å) and 3 Ba (1 at 3.54 and 2 at 3.64 Å) [1 more Ba at 4.29 Å]", "Sb3": "1 Sn at 2.96 Å, 1 Sb at 3.10 Å (Sn–Sb–Sb 119°) and 6 Ba (2 at 3.66, 2 at 3.71 and 2 at 3.72 Å)"}, "lowest_mixture_of_other_formulas": [{"formula": "Ba2Sb3", "space_group": "P2_1/c", "share_of_atoms": 0.714, "formation_energy_eV_per_atom": -1.057, "structure_is_from": "the Materials Project"}, {"formula": "Sn", "share_of_atoms": 0.286}], "energy_above_that_mixture_meV_per_atom": 55, "lower_form_from_a_second_start": {"space_group": "C2/m", "cell": {"a": 17.318, "b": 4.963, "c": 13.979, "beta": 123.52}, "sites": [["Ba", "4i", 0.0693, 0, 0.3598], ["Ba", "4i", 0.1311, 0, 0.0484], ["Sn", "4i", 0.2779, 0, 0.7034], ["Sn", "4i", 0.398, 0, 0.3083], ["Sb", "4i", 0.1875, 0, 0.8354], ["Sb", "4i", 0.2959, 0, 0.4185], ["Sb", "4i", 0.472, 0, 0.8431]]}}, "notes_on_the_results": {"notes": ["Started from a learned potential's guess instead, DFT relaxes the crystal into another form, with space group C2/m and 35.78 Å³ per atom, which is 6 meV per atom lower.", "Neighbours in that form: Ba1 has 6 Sb at 3.53 to 3.72 Å and 5 Sn (2 at 3.62, 2 at 4.07 and 1 at 4.12 Å). Ba2 has 7 Sb (3 at 3.61, 2 at 3.64 and 2 at 3.83 Å), 3 Sn (2 at 3.83 and 1 at 4.00 Å) and 1 Ba at 3.96 Å [1 more Sb at 4.31 Å]. Sn1 has 4 Sb (1 at 2.80, 2 at 2.88 and 1 at 3.01 Å), 5 Ba (2 at 3.83, 2 at 4.07 and 1 at 4.12 Å) and 2 Sn at 3.86 Å. Sn2 has 3 Sb (1 at 2.92 and 2 at 3.02 Å), 3 Ba (2 at 3.62 and 1 at 4.00 Å) and 2 Sn at 3.86 Å [1 more Sb at 3.85 Å]. Sb1 has 3 Sn (1 at 3.01 and 2 at 3.02 Å) and 4 Ba (3 at 3.61 and 1 at 3.72 Å). Sb2 has 3 Sn (2 at 2.88 and 1 at 2.92 Å) and 3 Ba (1 at 3.54 and 2 at 3.64 Å) [1 more Ba at 4.31 Å]. Sb3 has 1 Sn at 2.80 Å and 6 Ba (2 at 3.53, 2 at 3.64 and 2 at 3.83 Å). The shortest Sb–Sb distance is 3.93 Å.", "The other values and the later notes are of the crystal, and not of that form.", "Another structure of this formula, one from Alexandria in space group C2/m too, with much the same sites, lies 5 meV per atom below the crystal. That structure has a formation energy of −0.705 eV per atom and 35.7 Å³ per atom, and is listed with 14 atoms in its primitive cell. On its own mesh of k-points, that structure's gap is zero in r²SCAN+rVV10.", "No moments survive from a start with parallel spins.", "Its electrons could fill whole bands, but these overlap the next by at least 1.15 eV."], "on_the_method": {"known_error": "On compounds with a large volume per atom in our tests, it missed measured formation enthalpies by 0.06 eV per atom and volumes by 1.7% on average. Its competing phases and elements may have used any of our builds. Put on one zero, their energies agreed within 0.13 meV per atom in nine of ten, but about one magnetic run in fifty ended in another state."}}, "run_times": {"relaxation_and_ground_state": ["The learned potential PET-MAD, first guess at the structure, which DFT may not use (14 atoms): 13 s on 4 vCPUs (AMD EPYC).", "r²SCAN+rVV10 single point, 2 runs (14 atoms, 20 k-points, spin-polarised): 24 to 25 s each on 4 vCPUs (AMD EPYC).", "r²SCAN+rVV10 single point, 4 runs (14 atoms, 81 k-points, light settings): from 7 s to 12 s (spin-polarised) on 16 vCPUs (AMD EPYC), summing to 40 s.", "r²SCAN+rVV10 relaxation, 5 runs (14 atoms): from 15 s (30 k-points, 7 steps) to 1.9 min (180 k-points, 7 steps) on 16 vCPUs, summing to 5.5 min.", "r²SCAN+rVV10 single point with band energies (14 atoms, 108 k-points, bands at 156 k-points): 33 s on 16 vCPUs (AMD EPYC).", "r²SCAN+rVV10 single point with density of states (14 atoms, 54 k-points, 432-point k-mesh for the density of states): 19 s on 16 vCPUs (AMD EPYC).", "r²SCAN+rVV10+SOC single point with density of states (14 atoms, 54 k-points, 432-point k-mesh for the density of states): 76 s on 16 vCPUs (AMD EPYC).", "Together these used 2.3 vCPU-hours."]}}